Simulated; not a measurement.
{"material": "amorphous Hf₆₄Al₃₆ oxynitride with 21% N", "nominal_atomic_percent": {"Al": 13.6, "Hf": 24.18, "N": 13.07, "O": 49.16}, "how_its_cells_were_made": "The learned potential PET-MAD-S 1.6 cooled 6 melts of about 99 atoms (starting temperature 4100 to 4400 K) at 89 to 280 K/ps, with its pressure corrected to DFT's, to 45% of their starting temperature, and then to 300 K in a few ps. VASP, in r²SCAN+rVV10 without spin, then relaxed each glass's atoms and volume at 0 K. Springs kept the hot anions from pairing. So fast a quench leaves more disorder than a real glass has, and the composition may really crystallise or unmix.", "cell": "Number 5 of 6. One cell's values scatter about the glass's.", "atoms_in_the_cell": {"Al": 13, "Hf": 24, "N": 13, "O": 48}, "structure": {"method": "A learned potential's quench, last relaxed in r²SCAN+rVV10 by our DFT code.", "cubic_cell_side_angstrom": 10.491, "positions_angstrom": {"Al": [[8.45, 2.09, 9.63], [6.71, 1.0, 7.2], [5.31, 6.0, 8.7], [8.08, 3.77, 4.73], [7.2, 4.0, 8.0], [3.16, 7.21, 5.97], [2.95, 3.87, 9.98], [8.04, 2.8, 1.86], [1.07, 6.73, 0.67], [5.5, 5.15, 5.65], [5.77, 3.5, 0.47], [2.77, 9.34, 9.88], [7.96, 0.75, 4.18]], "Hf": [[0.07, 4.23, 9.97], [9.8, 10.18, 5.93], [1.12, 2.14, 4.13], [2.53, 6.42, 8.7], [5.43, 8.59, 4.34], [5.32, 8.76, 7.51], [0.67, 8.4, 3.78], [5.01, 1.72, 4.51], [8.42, 7.13, 5.3], [0.88, 1.27, 8.77], [9.98, 4.46, 6.94], [2.92, 3.4, 6.5], [6.21, 0.47, 1.69], [2.82, 5.62, 3.59], [2.8, 0.05, 6.41], [10.25, 5.18, 3.0], [8.22, 8.43, 2.3], [3.03, 1.23, 1.14], [10.42, 7.59, 7.88], [7.88, 6.3, 9.99], [6.04, 5.84, 2.79], [10.11, 0.55, 1.34], [5.33, 8.09, 0.57], [8.1, 9.39, 9.37]], "N": [[6.47, 7.53, 9.08], [7.07, 9.36, 0.79], [0.58, 5.51, 8.37], [7.18, 6.74, 1.31], [9.39, 0.49, 9.81], [8.3, 0.98, 2.31], [1.6, 7.88, 9.85], [6.17, 10.39, 3.71], [4.01, 8.95, 5.77], [1.41, 4.14, 3.44], [2.93, 1.71, 5.08], [1.32, 1.29, 2.26], [4.14, 9.89, 0.67]], "O": [[2.25, 7.44, 4.45], [7.15, 2.27, 8.37], [10.02, 5.68, 0.85], [10.0, 2.75, 8.46], [1.4, 6.73, 2.38], [7.94, 0.55, 6.07], [4.76, 3.58, 5.45], [9.79, 1.44, 4.72], [6.15, 4.67, 9.67], [0.94, 3.32, 6.12], [2.61, 1.77, 7.79], [8.9, 6.4, 7.15], [4.53, 1.59, 2.48], [9.29, 2.91, 0.55], [8.94, 3.68, 3.12], [10.2, 9.12, 1.92], [2.8, 5.34, 5.78], [9.09, 9.16, 7.6], [1.7, 0.21, 10.28], [6.08, 5.15, 7.28], [1.22, 10.05, 4.81], [4.89, 7.7, 2.48], [6.54, 10.17, 8.35], [4.74, 6.42, 4.7], [8.84, 9.43, 4.21], [4.26, 5.04, 2.39], [0.87, 10.4, 7.31], [5.16, 0.89, 6.4], [1.57, 2.78, 10.13], [6.67, 4.01, 1.9], [8.57, 4.57, 9.05], [1.83, 7.56, 7.16], [8.16, 3.65, 6.5], [9.26, 7.72, 9.74], [6.97, 5.17, 4.61], [7.09, 7.51, 3.72], [4.13, 2.9, 0.28], [1.96, 5.22, 0.08], [10.25, 8.05, 5.69], [4.21, 6.64, 10.04], [7.01, 2.37, 4.35], [6.86, 2.07, 0.4], [9.55, 5.18, 5.0], [3.57, 9.6, 8.31], [3.45, 4.44, 8.41], [4.25, 6.9, 7.49], [6.65, 8.14, 6.04], [9.53, 7.08, 3.41]]}}, "density": {"method": "The volume that VASP's r²SCAN+rVV10 gave after the learned potential's quench.", "known_error": "It was 4% from the measured density (root mean square) in 45 oxide glasses and dense films.", "g_per_cm3": 8.03}, "thermal_conductivity": {"method": "Calculated by the harmonic theory of Allen and Feldman, in r²SCAN+rVV10 without spin, by our plane-wave PAW DFT code. That relaxed the cell's atoms again at its volume, to 0.003 eV/Å, and found its force constants by perturbation theory, at 500 eV and Γ. They were interpolated to 4×4×4 wavevectors, with the long-ranged forces of the Born charges. A mode's diffusivity sums its couplings to the others by the heat flux, and we gave that sum's delta function a Gaussian's standard deviation of 1.3 meV, which is four spacings of the lower half of the modes. The modes have Bose–Einstein statistics, and the structure is frozen at every temperature. Anharmonicity, the long free paths of sound waves, any electrons' heat and a film's interfaces are left out.", "known_error": "It usually reads low, and it failed its check on films. For about 55 bulk oxide glasses at room temperature, it gave a median 0.8 of the measured value, and 0.65 to 1.1 for eight in ten. About a quarter of those were measured as diffusivities, which we multiplied by our own heat capacities. For 19 oxide and nitride films the median was 0.8 too, but that range was 0.5 to 1.6, and it predicted the changes between one laboratory's films no better than assuming none. In–Zn and In–Ga–Zn oxides read 0.45 to 0.75, and no oxide of Hf or Zr could be checked. Other temperatures are nearly unchecked, and the cold values can be much lower still, as Si₃N₄'s was at 100 K.", "at_300_k_w_per_m_k": 0.823, "along_x_y_and_z_at_300_k_w_per_m_k": [0.857, 0.777, 0.836], "by_temperature_w_per_m_k": {"100 K": 0.358, "150 K": 0.519, "200 K": 0.649, "250 K": 0.749, "300 K": 0.823, "400 K": 0.919, "500 K": 0.973, "600 K": 1.01}}, "dielectric_response": {"method": "Perturbation theory in r²SCAN+rVV10 by our DFT code, on a shifted 2×2×2 mesh, with the ions' part from the harmonic modes at Γ. One soft mode can dominate that part in a cell.", "known_error": "These weren't themselves checked against measurements. In 356 oxide cells both constants were a median 2% above those of a method in VASP, whose static constant erred by about 25% against measured oxides. That one was 1.6 to 1.8 times too high for five of nine films with much La or Zr, and only 0.4 to 0.6 of the four highest measured constants, those of Nb₂O₅, SrTa₂O₆, LaLuO₃ and a bismuth borate.", "electronic_dielectric_constant": 4.55, "static_dielectric_constant": 18.3, "mean_born_charges_e": {"Al": 3.0, "Hf": 4.75, "N": -3.02, "O": -2.37}}, "notes_on_the_results": {"remarks": ["1 of the 6 melts showed Bragg peaks at first, and ended amorphous only when cooled again, faster."]}, "run_times": ["r²SCAN+rVV10 relaxation, perturbation theory with a field and Allen–Feldman sums in our DFT code (98 atoms): 647 s on 16 vCPUs (AMD EPYC)."]}